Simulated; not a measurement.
{"formula": "SrCuScTe3", "space_group": "Cmcm", "property": "band gap under pressure", "method": {"name": "r²SCAN+rVV10, from cells of slightly less and more volume with the shape and atoms relaxed, at 0 K", "program": "dft", "known_error": "In our tests of r²SCAN on nine mostly stiff crystals without moments, the gap's dE/d ln V was on average 1.0 eV from the measured one and its dE/dP 7 meV per GPa, though a soft crystal's error per GPa can be many times that."}, "notes": ["The slopes leave out spin–orbit coupling, which can change them.", "The remaining notes are on the crystal's structure and ground state.", "r²SCAN+rVV10 puts Cu's and Ag's filled d levels too high, so such a compound's gap is typically 0.6 to 1.1 eV too narrow, and can close.", "With spin–orbit coupling a gap in r²SCAN+rVV10 is usually too narrow, so it needn't be nearer the real one than the gap without."], "values": {"gap_slope_with_pressure_meV_per_GPa": -38.3, "gap_slope_with_log_volume_eV": 1.78, "least_direct_gap_slope_with_log_volume_eV": 1.09, "hydrostatic_bulk_modulus_GPa": 46.4}, "structure": {"cell": {"a": 4.238, "b": 14.263, "c": 10.916}, "sites": [["Sr", "4c", 0, 0.244, 0.25], ["Cu", "4c", 0, 0.5314, 0.25], ["Sc", "4a", 0, 0, 0], ["Te", "4c", 0, 0.924, 0.25], ["Te", "8f", 0, 0.363, 0.5559]], "relaxed_in": "r²SCAN+rVV10", "starting_structure": "a calculated one, made by putting other elements into a structure from the Materials Project or the Crystallography Open Database and relaxing it with the learned potential PET-OMat"}, "ground_state": {"method": "r²SCAN+rVV10", "program": "dft", "energy_above_hull_meV_per_atom": 0, "band_gap_eV": 0.47, "band_gap_with_spin_orbit_eV": 0.27, "magnetic_order": "none"}, "notes_on_the_results": {"notes": ["With 2% less and more volume (steps of 0.02 in ln V), and the shape and atoms relaxed, the pressure changes by +0.97 and −0.89 GPa, which is a bulk modulus of 46.4 GPa. Each 1% of volume changes a by 0.26%, b by 0.40% and c by 0.34%.", "The r²SCAN+rVV10 gap changes by −37 meV when squeezed and by +34 meV when stretched, so dE/d ln V is 1.78 eV and dE/dP is −38.3 meV per GPa.", "The least direct gap changes by −23 meV when squeezed and by +21 meV when stretched, so its dE/d ln V is 1.09 eV and its dE/dP is −23.5 meV per GPa."]}, "run_times": {"this_property": ["r²SCAN+rVV10 relaxation in a fixed cell, 6 runs (12 atoms, 108 k-points): from 10 s (1 step) to 27 s (4 steps) on 16 vCPUs (AMD EPYC), summing to 1.7 min.", "r²SCAN+rVV10 single point with band energies, 3 runs (12 atoms, 80 k-points, bands at 55 k-points): 10 to 12 s each on 16 vCPUs (AMD EPYC), summing to 33 s.", "Together these used 36 vCPU-minutes."]}}